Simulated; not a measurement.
{"series": "on β-Si₃N₄(0001) with 6.0 NH₂ and 6.0 NH per nm², at a grafted M–NH₂: AlMe₃ monomer binds at N–H and loses Me as CH₄", "what_changes": "the hydroxide or amide that is grafted beneath", "about": "These values are gathered from the members' own records, and the series may have further members that aren't given here. A pair of members is compared in the methods that have both. The methods disagree on it if two put it in opposite orders, each by more than any stated margin, and it's otherwise too close to tell if one is within that margin. Signs are counted likewise. A percentage is null where the mean size is within the margin. Agreement between methods doesn't show that they're right.", "quantities": [{"quantity": "the barrier from the lowest earlier minimum on the surface to the saddle, in eV", "methods_and_checks": [{"for": ["Al(NH₂)₂", "B(NH₂)₂", "Ga(NH₂)₂"], "about": "Plane-wave PAW DFT on slabs in VASP 6.6.1, with no zero-point terms. A learned potential proposed the structures, r²SCAN+rVV10 converged them, and any other method is a single point on those. This sort of step missed our check against measurements. Against 4 measured apparent activation energies, of silanes with silica's OH and of water with Al–CH₃, with zero-point terms added, r²SCAN+rVV10 was off by 0.27 eV on average (31% of their mean size), and too low in 2. On the same structures the error was 0.26 eV (30%) in HSE06-D3(BJ), 0.28 eV (33%) in rev-vdW-DF2, 0.48 eV (56%) in RPBE. Of 5 differences over 0.3 eV between those cases, r²SCAN+rVV10 had the right sign in 3, and was off by 0.45 eV (55%) on average. One reference was measured in supercritical CO₂, and one is our slope through two measured rates. No barrier of a metal precursor, or on a nitride, was checked. As a rough test of energies, one molecule's ligand exchanges in r²SCAN+rVV10 released this share of a whole cycle's measured heat, which includes the film's condensation: 72% for Al₂O₃. These checks, and any counts of repeated searches, are from calculations in our DFT code, another code. On our DFT code's structures for 81 cases, VASP's barriers and energies differed from that code's by a mean 0.016 eV in r²SCAN+rVV10 (1.4% of their mean size), by 0.009 eV or less in HSE06-D3(BJ) and RPBE (under 1%), and by 0.031 eV in rev-vdW-DF2 (3%). In the 38 quickest of 64 cases that were repeated whole, r²SCAN+rVV10's values differed by a median 0.013 eV (1%). But three of those searches ended with another path or site, and had values up to fourfold, or 1.5 eV, apart. RPBE has no dispersion term, so can put a state that dispersion binds, as it does a large adsorbed molecule, far too high. The methods' agreement is therefore also counted without it."}, {"for": ["Si(NH₂)₃", "Ta(NH₂)₄"], "about": "Plane-wave PAW DFT on slabs in VASP 6.6.1, with no zero-point terms. A learned potential proposed the structures, r²SCAN+rVV10 converged them, and any other method is a single point on those. This sort of step missed our check against measurements. Against 4 measured apparent activation energies, of silanes with silica's OH and of water with Al–CH₃, with zero-point terms added, r²SCAN+rVV10 was off by 0.27 eV on average (31% of their mean size), and too low in 2. On the same structures the error was 0.26 eV (30%) in HSE06-D3(BJ), 0.28 eV (33%) in rev-vdW-DF2, 0.48 eV (56%) in RPBE. Of 5 differences over 0.3 eV between those cases, r²SCAN+rVV10 had the right sign in 3, and was off by 0.45 eV (55%) on average. One reference was measured in supercritical CO₂, and one is our slope through two measured rates. No barrier of a metal precursor, or on a nitride, was checked. As a rough test of energies, one molecule's ligand exchanges in r²SCAN+rVV10 released this share of a whole cycle's measured heat, which includes the film's condensation: 72% for Al₂O₃. These checks, and any counts of repeated searches, are from calculations in our DFT code, another code. On our DFT code's structures for 81 cases, VASP's barriers and energies differed from that code's by a mean 0.016 eV in r²SCAN+rVV10 (1.4% of their mean size), by 0.009 eV or less in HSE06-D3(BJ) and RPBE (under 1%), and by 0.031 eV in rev-vdW-DF2 (3%). In the 38 quickest of 64 cases that were repeated whole, r²SCAN+rVV10's values differed by a median 0.013 eV (1%). But three of those searches ended with another path or site, and had values up to fourfold, or 1.5 eV, apart. RPBE has no dispersion term, so can put a state that dispersion binds, as it does a large adsorbed molecule, far too high. The methods' agreement is therefore also counted without it. A value “on a cluster” is a hybrid's on the slab, corrected to the named method on a cluster that is cut from it, and so isn't independent of that hybrid's."}], "members": [{"member": "Al(NH₂)₂", "note": "Its own record lists a doubt. In such a lowest product the bridging N usually keeps both its H atoms, and the graft can gain a further bond to the surface, which the value includes.", "r²SCAN+rVV10": 1.1, "HSE06-D3(BJ)": 1.12, "rev-vdW-DF2": 1.07, "RPBE": 1.35}, {"member": "B(NH₂)₂", "r²SCAN+rVV10": 1.19, "HSE06-D3(BJ)": 1.27, "rev-vdW-DF2": 1.18, "RPBE": 1.24}, {"member": "Ga(NH₂)₂", "note": "In such a lowest product the bridging N usually keeps both its H atoms, and the graft can gain a further bond to the surface, which the value includes.", "r²SCAN+rVV10": 1.49, "HSE06-D3(BJ)": 1.57, "rev-vdW-DF2": 1.44, "RPBE": 1.41}, {"member": "Si(NH₂)₃", "r²SCAN+rVV10": 1.19, "CCSD(T) on a cluster": 1.41, "HSE06-D3(BJ)": 1.27, "rev-vdW-DF2": 1.16, "RPBE": 1.12, "ωB97M-V on a cluster": 1.4}, {"member": "Ta(NH₂)₄", "note": "In such a lowest product the bridging N usually keeps both its H atoms, and the graft can gain a further bond to the surface, which the value includes.", "r²SCAN+rVV10": 1.15, "HSE06-D3(BJ)": 1.25, "rev-vdW-DF2": 1.15, "RPBE": 1.32, "ωB97M-V on a cluster": 1.4}], "agreement": {"margin": 0.03, "all methods but RPBE and CCSD(T) on a cluster and ωB97M-V on a cluster": {"on_each_member's_sign": {"agree": 5, "disagree": 0}, "on_each_pair's_order": {"agree": 7, "disagree": 0, "too_close_to_tell": 3}}, "all methods": {"on_each_member's_sign": {"agree": 5, "disagree": 0}, "on_each_pair's_order": {"agree": 4, "disagree": 4, "too_close_to_tell": 2}}, "HSE06-D3(BJ) against r²SCAN+rVV10": {"on_each_member's_sign": {"agree": 5, "disagree": 0}, "on_each_pair's_order": {"agree": 7, "disagree": 0, "too_close_to_tell": 3}, "mean_difference": 0.072, "mean_absolute_difference_as_percent_of_the_mean_size": 5.9, "mean_absolute_difference_in_changes_between_members_as_percent_of_their_mean_size": 19.5}, "rev-vdW-DF2 against r²SCAN+rVV10": {"on_each_member's_sign": {"agree": 5, "disagree": 0}, "on_each_pair's_order": {"agree": 7, "disagree": 0, "too_close_to_tell": 3}, "mean_difference": -0.024, "mean_absolute_difference_as_percent_of_the_mean_size": 2.0, "mean_absolute_difference_in_changes_between_members_as_percent_of_their_mean_size": 14.6}, "RPBE against r²SCAN+rVV10": {"on_each_member's_sign": {"agree": 5, "disagree": 0}, "on_each_pair's_order": {"agree": 4, "disagree": 4, "too_close_to_tell": 2}, "mean_difference": 0.064, "mean_absolute_difference_as_percent_of_the_mean_size": 10.1, "mean_absolute_difference_in_changes_between_members_as_percent_of_their_mean_size": 109.8}, "ωB97M-V on a cluster against r²SCAN+rVV10": {"on_each_member's_sign": {"agree": 2, "disagree": 0}, "on_each_pair's_order": {"agree": 0, "disagree": 0, "too_close_to_tell": 1}, "mean_difference": 0.23, "mean_absolute_difference_as_percent_of_the_mean_size": 19.7, "mean_absolute_difference_in_changes_between_members_as_percent_of_their_mean_size": 100.0}}}, {"quantity": "the largest rise on the whole way from the reactants to the products, any desorption included, in eV", "methods_and_checks": [{"for": ["Al(NH₂)₂", "B(NH₂)₂", "Ga(NH₂)₂"], "about": "Plane-wave PAW DFT on slabs in VASP 6.6.1, with no zero-point terms. A learned potential proposed the structures, r²SCAN+rVV10 converged them, and any other method is a single point on those. This sort of step missed our check against measurements. Against 4 measured apparent activation energies, of silanes with silica's OH and of water with Al–CH₃, with zero-point terms added, r²SCAN+rVV10 was off by 0.27 eV on average (31% of their mean size), and too low in 2. On the same structures the error was 0.26 eV (30%) in HSE06-D3(BJ), 0.28 eV (33%) in rev-vdW-DF2, 0.48 eV (56%) in RPBE. Of 5 differences over 0.3 eV between those cases, r²SCAN+rVV10 had the right sign in 3, and was off by 0.45 eV (55%) on average. One reference was measured in supercritical CO₂, and one is our slope through two measured rates. No barrier of a metal precursor, or on a nitride, was checked. As a rough test of energies, one molecule's ligand exchanges in r²SCAN+rVV10 released this share of a whole cycle's measured heat, which includes the film's condensation: 72% for Al₂O₃. These checks, and any counts of repeated searches, are from calculations in our DFT code, another code. On our DFT code's structures for 81 cases, VASP's barriers and energies differed from that code's by a mean 0.016 eV in r²SCAN+rVV10 (1.4% of their mean size), by 0.009 eV or less in HSE06-D3(BJ) and RPBE (under 1%), and by 0.031 eV in rev-vdW-DF2 (3%). In the 38 quickest of 64 cases that were repeated whole, r²SCAN+rVV10's values differed by a median 0.013 eV (1%). But three of those searches ended with another path or site, and had values up to fourfold, or 1.5 eV, apart. RPBE has no dispersion term, so can put a state that dispersion binds, as it does a large adsorbed molecule, far too high. The methods' agreement is therefore also counted without it."}, {"for": ["Si(NH₂)₃", "Ta(NH₂)₄"], "about": "Plane-wave PAW DFT on slabs in VASP 6.6.1, with no zero-point terms. A learned potential proposed the structures, r²SCAN+rVV10 converged them, and any other method is a single point on those. This sort of step missed our check against measurements. Against 4 measured apparent activation energies, of silanes with silica's OH and of water with Al–CH₃, with zero-point terms added, r²SCAN+rVV10 was off by 0.27 eV on average (31% of their mean size), and too low in 2. On the same structures the error was 0.26 eV (30%) in HSE06-D3(BJ), 0.28 eV (33%) in rev-vdW-DF2, 0.48 eV (56%) in RPBE. Of 5 differences over 0.3 eV between those cases, r²SCAN+rVV10 had the right sign in 3, and was off by 0.45 eV (55%) on average. One reference was measured in supercritical CO₂, and one is our slope through two measured rates. No barrier of a metal precursor, or on a nitride, was checked. As a rough test of energies, one molecule's ligand exchanges in r²SCAN+rVV10 released this share of a whole cycle's measured heat, which includes the film's condensation: 72% for Al₂O₃. These checks, and any counts of repeated searches, are from calculations in our DFT code, another code. On our DFT code's structures for 81 cases, VASP's barriers and energies differed from that code's by a mean 0.016 eV in r²SCAN+rVV10 (1.4% of their mean size), by 0.009 eV or less in HSE06-D3(BJ) and RPBE (under 1%), and by 0.031 eV in rev-vdW-DF2 (3%). In the 38 quickest of 64 cases that were repeated whole, r²SCAN+rVV10's values differed by a median 0.013 eV (1%). But three of those searches ended with another path or site, and had values up to fourfold, or 1.5 eV, apart. RPBE has no dispersion term, so can put a state that dispersion binds, as it does a large adsorbed molecule, far too high. The methods' agreement is therefore also counted without it. A value “on a cluster” is a hybrid's on the slab, corrected to the named method on a cluster that is cut from it, and so isn't independent of that hybrid's."}], "members": [{"member": "Al(NH₂)₂", "note": "Its own record lists a doubt. In such a lowest product the bridging N usually keeps both its H atoms, and the graft can gain a further bond to the surface, which the value includes.", "r²SCAN+rVV10": 1.1, "HSE06-D3(BJ)": 1.12, "rev-vdW-DF2": 1.07, "RPBE": 1.35}, {"member": "B(NH₂)₂", "r²SCAN+rVV10": 1.19, "HSE06-D3(BJ)": 1.27, "rev-vdW-DF2": 1.18, "RPBE": 1.24}, {"member": "Ga(NH₂)₂", "note": "In such a lowest product the bridging N usually keeps both its H atoms, and the graft can gain a further bond to the surface, which the value includes.", "r²SCAN+rVV10": 1.49, "HSE06-D3(BJ)": 1.57, "rev-vdW-DF2": 1.44, "RPBE": 1.41}, {"member": "Si(NH₂)₃", "r²SCAN+rVV10": 1.19, "CCSD(T) on a cluster": 1.41, "HSE06-D3(BJ)": 1.27, "rev-vdW-DF2": 1.16, "RPBE": 1.12, "ωB97M-V on a cluster": 1.4}, {"member": "Ta(NH₂)₄", "note": "In such a lowest product the bridging N usually keeps both its H atoms, and the graft can gain a further bond to the surface, which the value includes.", "r²SCAN+rVV10": 1.15, "HSE06-D3(BJ)": 1.25, "rev-vdW-DF2": 1.15, "RPBE": 1.32, "ωB97M-V on a cluster": 1.4}], "agreement": {"margin": 0.03, "all methods but RPBE and CCSD(T) on a cluster and ωB97M-V on a cluster": {"on_each_member's_sign": {"agree": 5, "disagree": 0}, "on_each_pair's_order": {"agree": 7, "disagree": 0, "too_close_to_tell": 3}}, "all methods": {"on_each_member's_sign": {"agree": 5, "disagree": 0}, "on_each_pair's_order": {"agree": 4, "disagree": 4, "too_close_to_tell": 2}}, "HSE06-D3(BJ) against r²SCAN+rVV10": {"on_each_member's_sign": {"agree": 5, "disagree": 0}, "on_each_pair's_order": {"agree": 7, "disagree": 0, "too_close_to_tell": 3}, "mean_difference": 0.072, "mean_absolute_difference_as_percent_of_the_mean_size": 5.9, "mean_absolute_difference_in_changes_between_members_as_percent_of_their_mean_size": 19.5}, "rev-vdW-DF2 against r²SCAN+rVV10": {"on_each_member's_sign": {"agree": 5, "disagree": 0}, "on_each_pair's_order": {"agree": 7, "disagree": 0, "too_close_to_tell": 3}, "mean_difference": -0.024, "mean_absolute_difference_as_percent_of_the_mean_size": 2.0, "mean_absolute_difference_in_changes_between_members_as_percent_of_their_mean_size": 14.6}, "RPBE against r²SCAN+rVV10": {"on_each_member's_sign": {"agree": 5, "disagree": 0}, "on_each_pair's_order": {"agree": 4, "disagree": 4, "too_close_to_tell": 2}, "mean_difference": 0.064, "mean_absolute_difference_as_percent_of_the_mean_size": 10.1, "mean_absolute_difference_in_changes_between_members_as_percent_of_their_mean_size": 109.8}, "ωB97M-V on a cluster against r²SCAN+rVV10": {"on_each_member's_sign": {"agree": 2, "disagree": 0}, "on_each_pair's_order": {"agree": 0, "disagree": 0, "too_close_to_tell": 1}, "mean_difference": 0.23, "mean_absolute_difference_as_percent_of_the_mean_size": 19.7, "mean_absolute_difference_in_changes_between_members_as_percent_of_their_mean_size": 100.0}}}, {"quantity": "the saddle's energy from the gas, in eV", "methods_and_checks": [{"for": ["Al(NH₂)₂", "B(NH₂)₂", "Ga(NH₂)₂"], "about": "Plane-wave PAW DFT on slabs in VASP 6.6.1, with no zero-point terms. A learned potential proposed the structures, r²SCAN+rVV10 converged them, and any other method is a single point on those. This sort of step missed our check against measurements. Against 4 measured apparent activation energies, of silanes with silica's OH and of water with Al–CH₃, with zero-point terms added, r²SCAN+rVV10 was off by 0.27 eV on average (31% of their mean size), and too low in 2. On the same structures the error was 0.26 eV (30%) in HSE06-D3(BJ), 0.28 eV (33%) in rev-vdW-DF2, 0.48 eV (56%) in RPBE. Of 5 differences over 0.3 eV between those cases, r²SCAN+rVV10 had the right sign in 3, and was off by 0.45 eV (55%) on average. One reference was measured in supercritical CO₂, and one is our slope through two measured rates. No barrier of a metal precursor, or on a nitride, was checked. As a rough test of energies, one molecule's ligand exchanges in r²SCAN+rVV10 released this share of a whole cycle's measured heat, which includes the film's condensation: 72% for Al₂O₃. These checks, and any counts of repeated searches, are from calculations in our DFT code, another code. On our DFT code's structures for 81 cases, VASP's barriers and energies differed from that code's by a mean 0.016 eV in r²SCAN+rVV10 (1.4% of their mean size), by 0.009 eV or less in HSE06-D3(BJ) and RPBE (under 1%), and by 0.031 eV in rev-vdW-DF2 (3%). In the 38 quickest of 64 cases that were repeated whole, r²SCAN+rVV10's values differed by a median 0.013 eV (1%). But three of those searches ended with another path or site, and had values up to fourfold, or 1.5 eV, apart. RPBE has no dispersion term, so can put a state that dispersion binds, as it does a large adsorbed molecule, far too high. The methods' agreement is therefore also counted without it."}, {"for": ["Si(NH₂)₃", "Ta(NH₂)₄"], "about": "Plane-wave PAW DFT on slabs in VASP 6.6.1, with no zero-point terms. A learned potential proposed the structures, r²SCAN+rVV10 converged them, and any other method is a single point on those. This sort of step missed our check against measurements. Against 4 measured apparent activation energies, of silanes with silica's OH and of water with Al–CH₃, with zero-point terms added, r²SCAN+rVV10 was off by 0.27 eV on average (31% of their mean size), and too low in 2. On the same structures the error was 0.26 eV (30%) in HSE06-D3(BJ), 0.28 eV (33%) in rev-vdW-DF2, 0.48 eV (56%) in RPBE. Of 5 differences over 0.3 eV between those cases, r²SCAN+rVV10 had the right sign in 3, and was off by 0.45 eV (55%) on average. One reference was measured in supercritical CO₂, and one is our slope through two measured rates. No barrier of a metal precursor, or on a nitride, was checked. As a rough test of energies, one molecule's ligand exchanges in r²SCAN+rVV10 released this share of a whole cycle's measured heat, which includes the film's condensation: 72% for Al₂O₃. These checks, and any counts of repeated searches, are from calculations in our DFT code, another code. On our DFT code's structures for 81 cases, VASP's barriers and energies differed from that code's by a mean 0.016 eV in r²SCAN+rVV10 (1.4% of their mean size), by 0.009 eV or less in HSE06-D3(BJ) and RPBE (under 1%), and by 0.031 eV in rev-vdW-DF2 (3%). In the 38 quickest of 64 cases that were repeated whole, r²SCAN+rVV10's values differed by a median 0.013 eV (1%). But three of those searches ended with another path or site, and had values up to fourfold, or 1.5 eV, apart. RPBE has no dispersion term, so can put a state that dispersion binds, as it does a large adsorbed molecule, far too high. The methods' agreement is therefore also counted without it. A value “on a cluster” is a hybrid's on the slab, corrected to the named method on a cluster that is cut from it, and so isn't independent of that hybrid's."}], "members": [{"member": "Al(NH₂)₂", "note": "Its own record lists a doubt. In such a lowest product the bridging N usually keeps both its H atoms, and the graft can gain a further bond to the surface, which the value includes.", "r²SCAN+rVV10": -0.7, "HSE06-D3(BJ)": -0.71, "rev-vdW-DF2": -0.55, "RPBE": 0.5}, {"member": "B(NH₂)₂", "r²SCAN+rVV10": -0.29, "HSE06-D3(BJ)": -0.19, "rev-vdW-DF2": -0.15, "RPBE": 0.72}, {"member": "Ga(NH₂)₂", "note": "In such a lowest product the bridging N usually keeps both its H atoms, and the graft can gain a further bond to the surface, which the value includes.", "r²SCAN+rVV10": -0.37, "HSE06-D3(BJ)": -0.32, "rev-vdW-DF2": -0.24, "RPBE": 0.52}, {"member": "Si(NH₂)₃", "r²SCAN+rVV10": -0.41, "CCSD(T) on a cluster": -0.2, "HSE06-D3(BJ)": -0.34, "rev-vdW-DF2": -0.28, "RPBE": 0.56, "ωB97M-V on a cluster": -0.18}, {"member": "Ta(NH₂)₄", "note": "In such a lowest product the bridging N usually keeps both its H atoms, and the graft can gain a further bond to the surface, which the value includes.", "r²SCAN+rVV10": -0.6, "HSE06-D3(BJ)": -0.49, "rev-vdW-DF2": -0.37, "RPBE": 0.65, "ωB97M-V on a cluster": -0.38}], "agreement": {"margin": 0.03, "all methods but RPBE and CCSD(T) on a cluster and ωB97M-V on a cluster": {"on_each_member's_sign": {"agree": 5, "disagree": 0}, "on_each_pair's_order": {"agree": 9, "disagree": 0, "too_close_to_tell": 1}}, "all methods": {"on_each_member's_sign": {"agree": 0, "disagree": 5}, "on_each_pair's_order": {"agree": 6, "disagree": 3, "too_close_to_tell": 1}}, "HSE06-D3(BJ) against r²SCAN+rVV10": {"on_each_member's_sign": {"agree": 5, "disagree": 0}, "on_each_pair's_order": {"agree": 9, "disagree": 0, "too_close_to_tell": 1}, "mean_difference": 0.064, "mean_absolute_difference_as_percent_of_the_mean_size": 14.3, "mean_absolute_difference_in_changes_between_members_as_percent_of_their_mean_size": 27.6}, "rev-vdW-DF2 against r²SCAN+rVV10": {"on_each_member's_sign": {"agree": 5, "disagree": 0}, "on_each_pair's_order": {"agree": 10, "disagree": 0}, "mean_difference": 0.156, "mean_absolute_difference_as_percent_of_the_mean_size": 32.9, "mean_absolute_difference_in_changes_between_members_as_percent_of_their_mean_size": 21.0}, "RPBE against r²SCAN+rVV10": {"on_each_member's_sign": {"agree": 0, "disagree": 5}, "on_each_pair's_order": {"agree": 6, "disagree": 3, "too_close_to_tell": 1}, "mean_difference": 1.06, "mean_absolute_difference_as_percent_of_the_mean_size": 224.5, "mean_absolute_difference_in_changes_between_members_as_percent_of_their_mean_size": 90.5}, "ωB97M-V on a cluster against r²SCAN+rVV10": {"on_each_member's_sign": {"agree": 2, "disagree": 0}, "on_each_pair's_order": {"agree": 1, "disagree": 0}, "mean_difference": 0.225, "mean_absolute_difference_as_percent_of_the_mean_size": 44.6, "mean_absolute_difference_in_changes_between_members_as_percent_of_their_mean_size": 5.3}}}, {"quantity": "the adsorption energy, in eV", "methods_and_checks": [{"for": ["Al(NH₂)₂", "B(NH₂)₂", "Ga(NH₂)₂"], "about": "Plane-wave PAW DFT on slabs in VASP 6.6.1, with no zero-point terms. A learned potential proposed the structures, r²SCAN+rVV10 converged them, and any other method is a single point on those. This sort of step missed our check against measurements. Against 4 measured apparent activation energies, of silanes with silica's OH and of water with Al–CH₃, with zero-point terms added, r²SCAN+rVV10 was off by 0.27 eV on average (31% of their mean size), and too low in 2. On the same structures the error was 0.26 eV (30%) in HSE06-D3(BJ), 0.28 eV (33%) in rev-vdW-DF2, 0.48 eV (56%) in RPBE. Of 5 differences over 0.3 eV between those cases, r²SCAN+rVV10 had the right sign in 3, and was off by 0.45 eV (55%) on average. One reference was measured in supercritical CO₂, and one is our slope through two measured rates. No barrier of a metal precursor, or on a nitride, was checked. As a rough test of energies, one molecule's ligand exchanges in r²SCAN+rVV10 released this share of a whole cycle's measured heat, which includes the film's condensation: 72% for Al₂O₃. These checks, and any counts of repeated searches, are from calculations in our DFT code, another code. On our DFT code's structures for 81 cases, VASP's barriers and energies differed from that code's by a mean 0.016 eV in r²SCAN+rVV10 (1.4% of their mean size), by 0.009 eV or less in HSE06-D3(BJ) and RPBE (under 1%), and by 0.031 eV in rev-vdW-DF2 (3%). In the 38 quickest of 64 cases that were repeated whole, r²SCAN+rVV10's values differed by a median 0.013 eV (1%). But three of those searches ended with another path or site, and had values up to fourfold, or 1.5 eV, apart. RPBE has no dispersion term, so can put a state that dispersion binds, as it does a large adsorbed molecule, far too high. The methods' agreement is therefore also counted without it."}, {"for": ["Si(NH₂)₃", "Ta(NH₂)₄"], "about": "Plane-wave PAW DFT on slabs in VASP 6.6.1, with no zero-point terms. A learned potential proposed the structures, r²SCAN+rVV10 converged them, and any other method is a single point on those. This sort of step missed our check against measurements. Against 4 measured apparent activation energies, of silanes with silica's OH and of water with Al–CH₃, with zero-point terms added, r²SCAN+rVV10 was off by 0.27 eV on average (31% of their mean size), and too low in 2. On the same structures the error was 0.26 eV (30%) in HSE06-D3(BJ), 0.28 eV (33%) in rev-vdW-DF2, 0.48 eV (56%) in RPBE. Of 5 differences over 0.3 eV between those cases, r²SCAN+rVV10 had the right sign in 3, and was off by 0.45 eV (55%) on average. One reference was measured in supercritical CO₂, and one is our slope through two measured rates. No barrier of a metal precursor, or on a nitride, was checked. As a rough test of energies, one molecule's ligand exchanges in r²SCAN+rVV10 released this share of a whole cycle's measured heat, which includes the film's condensation: 72% for Al₂O₃. These checks, and any counts of repeated searches, are from calculations in our DFT code, another code. On our DFT code's structures for 81 cases, VASP's barriers and energies differed from that code's by a mean 0.016 eV in r²SCAN+rVV10 (1.4% of their mean size), by 0.009 eV or less in HSE06-D3(BJ) and RPBE (under 1%), and by 0.031 eV in rev-vdW-DF2 (3%). In the 38 quickest of 64 cases that were repeated whole, r²SCAN+rVV10's values differed by a median 0.013 eV (1%). But three of those searches ended with another path or site, and had values up to fourfold, or 1.5 eV, apart. RPBE has no dispersion term, so can put a state that dispersion binds, as it does a large adsorbed molecule, far too high. The methods' agreement is therefore also counted without it. A value “on a cluster” is a hybrid's on the slab, corrected to the named method on a cluster that is cut from it, and so isn't independent of that hybrid's."}], "members": [{"member": "Al(NH₂)₂", "note": "Its own record lists a doubt. In such a lowest product the bridging N usually keeps both its H atoms, and the graft can gain a further bond to the surface, which the value includes.", "r²SCAN+rVV10": -1.8, "HSE06-D3(BJ)": -1.83, "rev-vdW-DF2": -1.62, "RPBE": -0.85}, {"member": "B(NH₂)₂", "r²SCAN+rVV10": -1.48, "HSE06-D3(BJ)": -1.47, "rev-vdW-DF2": -1.33, "RPBE": -0.53}, {"member": "Ga(NH₂)₂", "note": "In such a lowest product the bridging N usually keeps both its H atoms, and the graft can gain a further bond to the surface, which the value includes.", "r²SCAN+rVV10": -1.86, "HSE06-D3(BJ)": -1.89, "rev-vdW-DF2": -1.67, "RPBE": -0.88}, {"member": "Si(NH₂)₃", "r²SCAN+rVV10": -1.61, "CCSD(T) on a cluster": -1.61, "HSE06-D3(BJ)": -1.61, "rev-vdW-DF2": -1.44, "RPBE": -0.56, "ωB97M-V on a cluster": -1.58}, {"member": "Ta(NH₂)₄", "note": "In such a lowest product the bridging N usually keeps both its H atoms, and the graft can gain a further bond to the surface, which the value includes.", "r²SCAN+rVV10": -1.74, "HSE06-D3(BJ)": -1.74, "rev-vdW-DF2": -1.52, "RPBE": -0.67, "ωB97M-V on a cluster": -1.74}], "agreement": {"margin": 0.03, "all methods but RPBE and CCSD(T) on a cluster and ωB97M-V on a cluster": {"on_each_member's_sign": {"agree": 5, "disagree": 0}, "on_each_pair's_order": {"agree": 10, "disagree": 0}}, "all methods": {"on_each_member's_sign": {"agree": 5, "disagree": 0}, "on_each_pair's_order": {"agree": 8, "disagree": 0, "too_close_to_tell": 2}}, "HSE06-D3(BJ) against r²SCAN+rVV10": {"on_each_member's_sign": {"agree": 5, "disagree": 0}, "on_each_pair's_order": {"agree": 10, "disagree": 0}, "mean_difference": -0.01, "mean_absolute_difference_as_percent_of_the_mean_size": 0.8, "mean_absolute_difference_in_changes_between_members_as_percent_of_their_mean_size": 11.6}, "rev-vdW-DF2 against r²SCAN+rVV10": {"on_each_member's_sign": {"agree": 5, "disagree": 0}, "on_each_pair's_order": {"agree": 10, "disagree": 0}, "mean_difference": 0.182, "mean_absolute_difference_as_percent_of_the_mean_size": 10.7, "mean_absolute_difference_in_changes_between_members_as_percent_of_their_mean_size": 16.8}, "RPBE against r²SCAN+rVV10": {"on_each_member's_sign": {"agree": 5, "disagree": 0}, "on_each_pair's_order": {"agree": 8, "disagree": 0, "too_close_to_tell": 2}, "mean_difference": 1.0, "mean_absolute_difference_as_percent_of_the_mean_size": 58.9, "mean_absolute_difference_in_changes_between_members_as_percent_of_their_mean_size": 35.8}, "ωB97M-V on a cluster against r²SCAN+rVV10": {"on_each_member's_sign": {"agree": 2, "disagree": 0}, "on_each_pair's_order": {"agree": 1, "disagree": 0}, "mean_difference": 0.015, "mean_absolute_difference_as_percent_of_the_mean_size": 0.9, "mean_absolute_difference_in_changes_between_members_as_percent_of_their_mean_size": 23.1}}}, {"quantity": "the reaction energy, in eV", "methods_and_checks": [{"for": ["Al(NH₂)₂", "B(NH₂)₂", "Ga(NH₂)₂"], "about": "Plane-wave PAW DFT on slabs in VASP 6.6.1, with no zero-point terms. A learned potential proposed the structures, r²SCAN+rVV10 converged them, and any other method is a single point on those. This sort of step missed our check against measurements. Against 4 measured apparent activation energies, of silanes with silica's OH and of water with Al–CH₃, with zero-point terms added, r²SCAN+rVV10 was off by 0.27 eV on average (31% of their mean size), and too low in 2. On the same structures the error was 0.26 eV (30%) in HSE06-D3(BJ), 0.28 eV (33%) in rev-vdW-DF2, 0.48 eV (56%) in RPBE. Of 5 differences over 0.3 eV between those cases, r²SCAN+rVV10 had the right sign in 3, and was off by 0.45 eV (55%) on average. One reference was measured in supercritical CO₂, and one is our slope through two measured rates. No barrier of a metal precursor, or on a nitride, was checked. As a rough test of energies, one molecule's ligand exchanges in r²SCAN+rVV10 released this share of a whole cycle's measured heat, which includes the film's condensation: 72% for Al₂O₃. These checks, and any counts of repeated searches, are from calculations in our DFT code, another code. On our DFT code's structures for 81 cases, VASP's barriers and energies differed from that code's by a mean 0.016 eV in r²SCAN+rVV10 (1.4% of their mean size), by 0.009 eV or less in HSE06-D3(BJ) and RPBE (under 1%), and by 0.031 eV in rev-vdW-DF2 (3%). In the 38 quickest of 64 cases that were repeated whole, r²SCAN+rVV10's values differed by a median 0.013 eV (1%). But three of those searches ended with another path or site, and had values up to fourfold, or 1.5 eV, apart. RPBE has no dispersion term, so can put a state that dispersion binds, as it does a large adsorbed molecule, far too high. The methods' agreement is therefore also counted without it."}, {"for": ["Si(NH₂)₃", "Ta(NH₂)₄"], "about": "Plane-wave PAW DFT on slabs in VASP 6.6.1, with no zero-point terms. A learned potential proposed the structures, r²SCAN+rVV10 converged them, and any other method is a single point on those. This sort of step missed our check against measurements. Against 4 measured apparent activation energies, of silanes with silica's OH and of water with Al–CH₃, with zero-point terms added, r²SCAN+rVV10 was off by 0.27 eV on average (31% of their mean size), and too low in 2. On the same structures the error was 0.26 eV (30%) in HSE06-D3(BJ), 0.28 eV (33%) in rev-vdW-DF2, 0.48 eV (56%) in RPBE. Of 5 differences over 0.3 eV between those cases, r²SCAN+rVV10 had the right sign in 3, and was off by 0.45 eV (55%) on average. One reference was measured in supercritical CO₂, and one is our slope through two measured rates. No barrier of a metal precursor, or on a nitride, was checked. As a rough test of energies, one molecule's ligand exchanges in r²SCAN+rVV10 released this share of a whole cycle's measured heat, which includes the film's condensation: 72% for Al₂O₃. These checks, and any counts of repeated searches, are from calculations in our DFT code, another code. On our DFT code's structures for 81 cases, VASP's barriers and energies differed from that code's by a mean 0.016 eV in r²SCAN+rVV10 (1.4% of their mean size), by 0.009 eV or less in HSE06-D3(BJ) and RPBE (under 1%), and by 0.031 eV in rev-vdW-DF2 (3%). In the 38 quickest of 64 cases that were repeated whole, r²SCAN+rVV10's values differed by a median 0.013 eV (1%). But three of those searches ended with another path or site, and had values up to fourfold, or 1.5 eV, apart. RPBE has no dispersion term, so can put a state that dispersion binds, as it does a large adsorbed molecule, far too high. The methods' agreement is therefore also counted without it. A value “on a cluster” is a hybrid's on the slab, corrected to the named method on a cluster that is cut from it, and so isn't independent of that hybrid's."}], "members": [{"member": "Al(NH₂)₂", "note": "Its own record lists a doubt. In such a lowest product the bridging N usually keeps both its H atoms, and the graft can gain a further bond to the surface, which the value includes.", "r²SCAN+rVV10": -2.79, "HSE06-D3(BJ)": -2.82, "rev-vdW-DF2": -2.6, "RPBE": -2.27}, {"member": "B(NH₂)₂", "r²SCAN+rVV10": -2.08, "HSE06-D3(BJ)": -2.06, "rev-vdW-DF2": -1.89, "RPBE": -1.18}, {"member": "Ga(NH₂)₂", "note": "In such a lowest product the bridging N usually keeps both its H atoms, and the graft can gain a further bond to the surface, which the value includes.", "r²SCAN+rVV10": -2.77, "HSE06-D3(BJ)": -2.76, "rev-vdW-DF2": -2.6, "RPBE": -2.3}, {"member": "Si(NH₂)₃", "r²SCAN+rVV10": -2.34, "HSE06-D3(BJ)": -2.35, "rev-vdW-DF2": -2.18, "RPBE": -1.53}, {"member": "Ta(NH₂)₄", "note": "In such a lowest product the bridging N usually keeps both its H atoms, and the graft can gain a further bond to the surface, which the value includes.", "r²SCAN+rVV10": -2.55, "HSE06-D3(BJ)": -2.57, "rev-vdW-DF2": -2.37, "RPBE": -1.96}], "agreement": {"margin": 0.03, "all methods but RPBE": {"on_each_member's_sign": {"agree": 5, "disagree": 0}, "on_each_pair's_order": {"agree": 9, "disagree": 0, "too_close_to_tell": 1}}, "all methods": {"on_each_member's_sign": {"agree": 5, "disagree": 0}, "on_each_pair's_order": {"agree": 9, "disagree": 0, "too_close_to_tell": 1}}, "HSE06-D3(BJ) against r²SCAN+rVV10": {"on_each_member's_sign": {"agree": 5, "disagree": 0}, "on_each_pair's_order": {"agree": 9, "disagree": 0, "too_close_to_tell": 1}, "mean_difference": -0.006, "mean_absolute_difference_as_percent_of_the_mean_size": 0.7, "mean_absolute_difference_in_changes_between_members_as_percent_of_their_mean_size": 7.0}, "rev-vdW-DF2 against r²SCAN+rVV10": {"on_each_member's_sign": {"agree": 5, "disagree": 0}, "on_each_pair's_order": {"agree": 9, "disagree": 0, "too_close_to_tell": 1}, "mean_difference": 0.178, "mean_absolute_difference_as_percent_of_the_mean_size": 7.1, "mean_absolute_difference_in_changes_between_members_as_percent_of_their_mean_size": 4.3}, "RPBE against r²SCAN+rVV10": {"on_each_member's_sign": {"agree": 5, "disagree": 0}, "on_each_pair's_order": {"agree": 9, "disagree": 0, "too_close_to_tell": 1}, "mean_difference": 0.658, "mean_absolute_difference_as_percent_of_the_mean_size": 26.3, "mean_absolute_difference_in_changes_between_members_as_percent_of_their_mean_size": 62.2}}}]}